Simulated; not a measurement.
{"formula": "La5MgZn4", "space_group": "P4/mmm", "property": "relaxed structure and formation energy", "method": {"name": "r²SCAN", "program": "dft", "known_error": "On alloys and other crystals with few anions or none in our tests, it missed measured formation enthalpies by 0.05 eV per atom and volumes by 1.5% on average. Its competing phases and elements may have used any of our builds. Put on one zero, their energies agreed within 0.13 meV per atom in nine of ten, but about one magnetic run in fifty ended in another state."}, "notes": ["A learned potential took the relaxation's first steps, and DFT finished it. No distortion of lower symmetry was looked for, except any that an order of spins or orbitals brings, so the crystal may be unstable against one.", "The hull is built from a list of measured and predicted phases of these elements, in the same method. Most of those were relaxed by a learned potential and then loosely by DFT, which in a few left the potential's cell as it was.", "The states at the Fermi level are averaged over about 0.1 eV.", "A label such as La1 counts that element's sites, in the structure's order.", "The formation energy is relative to double hcp La, hcp Mg and hcp Zn.", "Our list of phases has no other structure of this formula, so none was compared."], "values": {"formation_energy_eV_per_atom": -0.289, "energy_above_hull_meV_per_atom": 0, "cohesive_energy_eV_per_atom": 3.01, "band_gap_eV": 0.0, "states_at_fermi_level_per_eV_per_atom": 0.96, "unenhanced_sommerfeld_coefficient_mJ_per_K2_per_mol_of_atoms": 2.27, "density_g_per_cm3": 5.94, "volume_Å3_per_atom": 27.41, "magnetic_order": "none", "dimensions_of_bonding": 3, "is_polar": false, "nearest_neighbours_Å": {"La–Zn": 3.19, "La–Mg": 3.48}, "neighbours": {"La1": "8 Zn at 3.26 Å and 6 La (2 at 3.73 and 4 at 3.78 Å)", "La2": "8 Zn (4 at 3.26 and 4 at 3.27 Å) and 6 La (1 at 3.63, 1 at 3.73 and 4 at 3.78 Å)", "La3": "4 Zn at 3.19 Å, 4 Mg at 3.48 Å and 5 La (1 at 3.63 and 4 at 3.78 Å)", "Mg": "8 La at 3.48 Å", "Zn1": "8 La at 3.26 Å", "Zn2": "8 La (4 at 3.19 and 4 at 3.27 Å)"}, "shortest_distances_of_other_pairs_Å": {"Zn–Zn": 3.73, "Mg–Mg": 3.78, "Mg–Zn": 3.98}, "lowest_mixture_of_other_formulas": [{"formula": "LaZn", "space_group": "Pm-3m", "share_of_atoms": 0.6, "formation_energy_eV_per_atom": -0.329, "structure_is_from": "the Materials Project"}, {"formula": "La2MgZn", "space_group": "P4/mmm", "share_of_atoms": 0.4, "formation_energy_eV_per_atom": -0.231, "structure_is_from": "Alexandria"}], "energy_above_that_mixture_meV_per_atom": 0}, "structure": {"cell": {"a": 3.779, "c": 19.188}, "sites": [["La", "1a", 0, 0, 0], ["La", "2g", 0, 0, 0.1944], ["La", "2g", 0, 0, 0.3837], ["Mg", "1d", 0.5, 0.5, 0.5], ["Zn", "2h", 0.5, 0.5, 0.0972], ["Zn", "2h", 0.5, 0.5, 0.2925]], "relaxed_in": "r²SCAN", "before_relaxation": {"source": "a calculated one from the Alexandria database", "space_group": "P4/mmm", "cell": {"a": 3.796, "c": 19.094}, "sites": [["La", "1a", 0, 0, 0], ["La", "2g", 0, 0, 0.1957], ["La", "2g", 0, 0, 0.386], ["Mg", "1d", 0.5, 0.5, 0.5], ["Zn", "2h", 0.5, 0.5, 0.098], ["Zn", "2h", 0.5, 0.5, 0.2936]]}}, "notes_on_the_results": {"notes": ["The relaxed crystal is itself among the listed phases, one from Alexandria.", "No lower state came from starting with parallel or opposed spins."]}, "run_times": {"relaxation_and_ground_state": ["The learned potential PET-MAD, first guess at the structure, which DFT may not use (10 atoms): 14 s on 4 vCPUs (AMD EPYC).", "r²SCAN single point, 12 runs (10 atoms): from 12 s (256 k-points, light settings) to 1.7 min (162 k-points, spin-polarised, light settings) on 4 vCPUs (AMD EPYC), summing to 6.5 min.", "r²SCAN single point, 6 runs (20 atoms, spin-polarised, light settings): from 9 s (98 k-points) to 27 s (128 k-points) on 16 vCPUs (AMD EPYC), summing to 91 s.", "r²SCAN relaxation (10 atoms, 144 k-points, 4 steps): 5 s on 16 vCPUs (AMD EPYC).", "r²SCAN single point with band energies (10 atoms, 162 k-points, bands at 111 k-points): 14 s on 16 vCPUs (AMD EPYC).", "Together these used 56 vCPU-minutes."]}}